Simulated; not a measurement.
{"formula": "C4H6O3", "space_group": "P2_1/c", "property": "refractive index and optical absorption", "method": {"name": "r²SCAN+rVV10 by independent particles, moved to HSE06's gap, without excitons, local fields, phonons or spin–orbit coupling", "program": "dft", "known_error": "In our tests on three crystals of molecules or rare-gas atoms the refractive index was 6 to 9% too high, partly because their relaxed cells are denser than the measured ones."}, "notes": ["Local fields, which are strong in a molecule or a molecular ion, would lower the index most along its bonds, and can halve the birefringence, though they hardly changed a carbonate's.", "The onsets rest on HSE06's gap, which is too narrow in such crystals, and leave out excitons, which lower a real edge and so take back much of that error, or reverse it. In our two tests, that gap lay 0.3 and 0.4 eV above the measured edge of absorption.", "The remaining notes are on the crystal's structure and ground state.", "In a crystal of molecules, the gap in r²SCAN+rVV10 was typically 35 to 45% narrower than by G₀W₀ in our tests."], "caution": "The crystal's structure or ground state is in some doubt; see the notes after the results.", "structure": {"cell": {"a": 5.952, "b": 11.22, "c": 7.704, "beta": 126.14}, "sites": [["C", "4e", 0.0758, 0.2123, 0.3257], ["C", "4e", 0.1178, 0.0938, 0.2585], ["C", "4e", 0.2312, 0.7367, 0.3094], ["C", "4e", 0.291, 0.5274, 0.2664], ["H", "4e", 0.0574, 0.0952, 0.0942], ["H", "4e", 0.1625, 0.2101, 0.4962], ["H", "4e", 0.1819, 0.2176, 0.8015], ["H", "4e", 0.2873, 0.6838, 0.7621], ["H", "4e", 0.3297, 0.0608, 0.3643], ["H", "4e", 0.3203, 0.7424, 0.4801], ["O", "4e", 0.0511, 0.5022, 0.2349], ["O", "4e", 0.3741, 0.6397, 0.2852], ["O", "4e", 0.432, 0.0532, 0.7724]], "relaxed_in": "r²SCAN+rVV10", "starting_structure": "a measured one from the Crystallography Open Database"}, "values": {"refractive_index_at_long_wavelengths": 1.59, "electronic_permittivity": 2.54, "refractive_index_at_589_nm": 1.61, "refractive_index_at_589_nm_by_polarisation": {"nearly perpendicular to the ab plane": 1.52, "at 3° from a": 1.64, "along b": 1.65}, "birefringence_at_long_wavelengths": 0.126, "birefringence_at_589_nm": 0.132, "abbe_number": 71, "onset_of_direct_absorption_at_1_per_μm_eV": 7.93, "onset_above_band_gap_eV": 0.09, "onset_of_direct_absorption_at_10_per_μm_eV": 8.05, "direct_absorption_at_589_nm_per_μm": 0, "efficiency_of_an_ideal_solar_cell_0.5_μm_thick_by_direct_absorption_percent": 0.0}, "ground_state": {"method": "r²SCAN+rVV10", "program": "dft", "energy_above_hull_meV_per_atom": 209, "magnetic_order": "none"}, "notes_on_the_results": {"notes": ["Every transition is moved up by 1.25 eV, which makes the least direct gap 7.93 eV, as in HSE06. The band gap in HSE06 is 7.84 eV, and without phonons nothing is absorbed between the two.", "The transition across r²SCAN+rVV10's least direct gap, at Γ, is weak: its Kane energy 2|p|²/m is 0.96 eV, as a mean over polarisations. The first transition at that point whose mean Kane energy is 1 eV or more lies 0.37 eV higher.", "Some polarisation reaches 1 per μm at 7.93 eV, and at 8.08 eV all of them do, a spread of 0.15 eV. The first polarisation lies along b and the last nearly perpendicular to the ab plane, 90° apart.", "Up to 15 eV, the mean ε₂, smoothed by 0.1 eV, has peaks of 2.7 at 8.8 eV and 1.4 at 10.1 eV.", "The remaining notes are on the crystal's structure and ground state.", "Its volume ends 8% smaller than in the measured structure from which it began. The calculation leaves out thermal and zero-point expansion.", "Learned potentials relaxed some other structures of this formula and put them higher, and DFT didn't calculate them, so one may still be lower."]}, "run_times": {"this_property": ["HSE06 single point with band energies (52 atoms, 12 k-points, bands at 7 k-points): 16 s on 16 vCPUs (AMD EPYC).", "r²SCAN+rVV10 single point with independent-particle optics (52 atoms, 40 k-points, 204 bands, k·p interpolation between the k-points): 58 s on 16 vCPUs (Intel Xeon).", "r²SCAN+rVV10 single point with independent-particle optics (52 atoms, 40 k-points, 1 k-point for the optics, 89 empty bands): 34 s on 16 vCPUs (Intel Xeon).", "Together these used 29 vCPU-minutes."]}}